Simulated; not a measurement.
{"formula": "InGa7As8", "space_group": "F-43m", "property": "point defect", "of": {"defect": "In on Ga's site", "site": ["Ga", "4b", 0.5, 0.5, 0.5]}, "method": {"name": "r²SCAN supercell at one k-point, searched from several starting structures in PBEsol, corrected for its size, and set against HSE06's band edges", "program": "VASP 6.6.1, with our DFT code for the band edges and the permittivity, and pydefect 0.10.1 for the correction", "known_error": "This sort of defect wasn't checked systematically, but donors' levels deeper than 0.1 eV were 0.4 eV from measured ones on average, and anion vacancies' 0.6 eV; formation energies were 0.5 eV off for Schottky and Frenkel pairs, nearly all in halides, and a like calculation of neutral oxygen vacancies was 0.8 eV off."}, "notes": ["An electron that might trap itself beside it wasn't sought. Only the nearest neighbours are listed, so longer bonds may be left out."], "structure": {"cell": {"a": 11.448}, "sites": [["In", "4a", 0, 0, 0], ["Ga", "4b", 0.5, 0.5, 0.5], ["Ga", "24g", 0.0001, 0.25, 0.25], ["As", "16e", 0.1298, 0.1298, 0.1298], ["As", "16e", 0.625, 0.625, 0.625]], "relaxed_in": "r²SCAN", "starting_structure": "an ordered model of a disordered alloy, made by putting other elements into a structure from the Materials Project or the Crystallography Open Database and relaxing it with the learned potential PET-OMat"}, "values": {"host_band_gap_eV": 1.05, "stable_charges": [0], "transition_levels": [], "formation_energy_with_fermi_level_at_valence_band_top_eV": {"0": 0.04}, "formation_energy_with_fermi_level_in_mid_gap_eV": 0.04, "growth_for_these_energies": {"favours_the_defect": "most", "chemical_potentials_from_elements_at_0_K_eV": {"In": -0.78, "Ga": -0.91}, "in_equilibrium_with": ["the phases into which the crystal would decompose, in its place", "solid InAs from the Materials Project"]}}, "ground_state": {"method": "r²SCAN", "program": "our DFT code", "energy_above_hull_meV_per_atom": 14, "magnetic_order": "none"}, "notes_on_the_results": {"notes": ["Charges from +2 to −2 were calculated, in a supercell of 64 atoms whose images lie 11.4 Å apart. There, at one mean-value k-point, away from Γ, VASP relaxed 13 defect structures with PBEsol, and then, with r²SCAN, the best at each charge that the defect held. A relaxation stops, often at its first step in the second functional, once it is predicted to gain under 4 meV more in the first or 8 meV in the second, and that gain is counted. One that runs out of steps may have up to 50 meV left. The size correction (after Kumagai and Oba) uses a static permittivity of 14.1. Of two sites it is on the one that is lowest at a charge of 0, by 0.08 eV in PBEsol. Its other charges were started only there, and on another site its levels may differ.", "Aligned by the mean electrostatic potential, HSE06's valence-band top lies 0.16 eV below r²SCAN's, and its conduction-band bottom 0.23 eV above r²SCAN's, whose gap is 0.66 eV with the supercell's settings. Unless it is said below, a deep level stays put while those edges move, so its depth changes by that edge's shift.", "The defect is neutral at every Fermi level, with no level in the gap.", "At a charge of 0, it has 4 As at 2.61 Å, where Ga had 4 As at 2.48 Å.", "These energies put the crystal 14 meV per atom above its competing phases of other formulas, which is within the functional's error, so it is taken as level with them, which narrows the chemical potentials' range or fixes them.", "The remaining notes are on the crystal's structure and ground state.", "At its size, the gap in r²SCAN is typically 20 to 40% too narrow, by our tests, and can be under half the real one."]}, "run_times": {"this_property": ["Our DFT code, r²SCAN single point (16 atoms, 3×3×3 k-mesh): 6 s on 4 vCPUs (AMD EPYC).", "Our DFT code, HSE06 single point (16 atoms, 4×4×4 k-mesh): 68 s on 16 vCPUs (AMD EPYC).", "Our DFT code, r²SCAN single point with band energies (16 atoms, 4×4×4 k-mesh, bands at 4 k-points): 10 s on 4 vCPUs (AMD EPYC).", "Our DFT code, r²SCAN DFPT Γ-point phonons, permittivity and Born charges with their ground state (16 atoms, 5×5×5 k-mesh, 5×5×5 k-mesh for the density and further k-points of its own for the field's response): 1.9 min on 16 vCPUs (AMD EPYC).", "pydefect, finite-size charge corrections, 11 runs: 1 to 4 s each on 4 vCPUs, summing to 26 s.", "Its runs, timed or not, include those on the perfect crystal, and any on an element, but not those behind its hull of competing phases."]}}